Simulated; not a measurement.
{"formula": "CsHSO4", "space_group": "P2_1/c", "property": "Seebeck coefficient against doping and temperature", "of": {"carriers": "holes"}, "method": {"name": "Boltzmann equation at a constant relaxation time, on HSE06's bands with spin–orbit coupling, as our own script fitted them to its levels and r²SCAN's", "program": "The DFT code and BoltzTraP2 26.3.1", "known_error": "In our only tests with gaps over 1 eV in r²SCAN, on three oxides and TiCoSb, whose gaps reach 2.2 eV, it fell short of all 14 measured coefficients, typically by a third. Our checks add no k-points between the lines that a note describes, so a value can occasionally be off by several times what they show, above all where many bands cross near an edge, as in a supercell."}, "notes": ["Each mass is that of one parabolic band with as many holes and the same conductivity or Seebeck coefficient.", "The values without an axis are for grains of all orientations side by side. In so low a symmetry the axes are the conductivity's principal ones, which are found anew at each doping and temperature.", "While one sign of carrier conducts, the coefficient depends on how the relaxation time changes with energy, and not on its length. The second set of values has scattering in proportion to the density of states, which in doped crystals missed measurements by more, nearly always falling short, and sometimes had the wrong sign.", "Doping only moves the Fermi level in the static crystal's bands, which is crude at 10²¹ per cm³. Phonon drag and polarons are left out, and whether the crystal can be so doped or so heated isn't calculated.", "The remaining notes are on the crystal's structure and ground state.", "The gap in r²SCAN is typically 20 to 30% too narrow, by our tests."], "caution": "Some of these results are doubtful; see the notes after them.", "structure": {"cell": {"a": 7.783, "b": 8.172, "c": 7.732, "beta": 110.61}, "sites": [["Cs", "4e", 0.2147, 0.1292, 0.2088], ["H", "4e", 0.3701, 0.7049, 0.9529], ["S", "4e", 0.2479, 0.6316, 0.2216], ["O", "4e", 0.1025, 0.7507, 0.142], ["O", "4e", 0.1951, 0.0014, 0.8167], ["O", "4e", 0.3323, 0.5729, 0.0901], ["O", "4e", 0.4134, 0.727, 0.368]], "relaxed_in": "r²SCAN", "starting_structure": "a measured one from the Crystallography Open Database"}, "values": {"net_doping_per_cm3": [1e+18, 1e+19, 1e+20, 1e+21], "seebeck_coefficient_microvolt_per_K": {"300 K": [798, 600, 402, 205], "600 K": [842, 644, 446, 246], "900 K": [854, 656, 457, 256]}, "seebeck_coefficient_with_scattering_by_density_of_states_microvolt_per_K": {"300 K": [786, 588, 390, 197], "600 K": [846, 648, 450, 251], "900 K": [859, 660, 462, 261]}, "seebeck_coefficient_by_axis_microvolt_per_K": {"best conducting": {"300 K": [778, 579, 381, 181], "600 K": [866, 667, 469, 268], "900 K": [867, 669, 470, 268]}, "second": {"300 K": [828, 630, 432, 237], "600 K": [820, 621, 423, 222], "900 K": [836, 638, 439, 238]}, "third": {"300 K": [792, 594, 396, 199], "600 K": [830, 632, 433, 232], "900 K": [860, 661, 463, 264]}}, "conductivity_over_relaxation_time_1e18_per_ohm_m_s": {"300 K": [0.00093, 0.0093, 0.092, 0.84], "600 K": [0.00058, 0.0058, 0.058, 0.55], "900 K": [0.00044, 0.0044, 0.044, 0.42]}, "conductivity_over_relaxation_time_by_axis_1e18_per_ohm_m_s": {"best conducting": {"300 K": [0.0015, 0.015, 0.14, 1.3], "600 K": [0.00083, 0.0083, 0.083, 0.81], "900 K": [0.00068, 0.0068, 0.068, 0.66]}, "second": {"300 K": [0.0011, 0.011, 0.11, 1.0], "600 K": [0.00076, 0.0076, 0.076, 0.7], "900 K": [0.00052, 0.0052, 0.052, 0.49]}, "third": {"300 K": [0.00027, 0.0027, 0.026, 0.24], "600 K": [0.00015, 0.0015, 0.015, 0.14], "900 K": [0.00011, 0.0011, 0.011, 0.11]}}, "fermi_level_below_the_valence_band_top_eV": {"300 K": [-0.2, -0.14, -0.08, -0.01], "600 K": [-0.44, -0.32, -0.2, -0.07], "900 K": [-0.68, -0.51, -0.33, -0.14]}, "conductivity_mass_in_electron_masses": {"300 K": [30, 30, 31, 34], "600 K": [48, 48, 49, 51], "900 K": [64, 64, 65, 67]}, "seebeck_mass_in_electron_masses": {"300 K": [11, 11, 11, 10], "600 K": [7.5, 7.5, 7.4, 7.1], "900 K": [5.4, 5.4, 5.4, 5.1]}, "highest_power_factor_over_relaxation_time_1e10_W_per_m_K2_s": {"300 K": 3.5, "600 K": 3.3, "900 K": 2.7}, "doping_at_that_power_factor_per_cm3": {"300 K": 1e+21, "600 K": 1e+21, "900 K": 1e+21}, "seebeck_coefficient_at_that_power_factor_microvolt_per_K": {"300 K": 205, "600 K": 246, "900 K": 256}, "gap_of_these_bands_eV": 7.37}, "ground_state": {"method": "r²SCAN", "program": "dft", "energy_above_hull_meV_per_atom": 0, "magnetic_order": "none"}, "notes_on_the_results": {"notes": ["The holes are so heavy that they may hop rather than move in bands, which the calculation assumes.", "The bands are r²SCAN's, corrected by a fit to HSE06's own levels at 36 k-points. Near the edges the fit misses a point that is left out of it by about 1 meV, on average.", "The bands have a gap of 7.37 eV, against a gap of 6.28 eV in r²SCAN with spin–orbit coupling.", "Within 0.3 eV of their top, the valence bands have maxima at Γ (one valley), at Γ (one valley, 0.03 eV lower), at the zone-boundary point k = (0.5, 0, −0.5) (one valley, 0.07 eV lower) and at the zone-boundary point k = (0.5, 0, −0.5) (one valley, 0.09 eV lower). Here k is in the reciprocal axes of the conventional cell. Valleys with a barrier of under 15 meV between them count as one. Where two bands cross, the interpolation can make the crossing look like a valley.", "The sums count the calculated bands' states within 1.2 eV of the band edges, with BoltzTraP2's limit on the Fermi function's argument (fd._FD_XMAX) set to 60. For the second set, our script finds the mean squared velocity at each energy in bins of 0.005 meV, on up to eight randomly shifted k-meshes.", "BoltzTraP2 interpolated the bands from 340 k-points that symmetry leaves distinct, and misses further points near the edges by about 1 meV. The crystal's lattice planes lie up to 8.2 Å apart, so each k-point near a band edge was put on a line of 12 across the zone, at right angles to those planes. As a check, the sums were repeated with lines of half as many, and with a Fourier series that is smoother from one line to the next, each time with other random shifts. That changes the given tables of Seebeck coefficients and conductivities by 3% or less, with a coefficient's size taken as at least 86 μV/K and at most 500.", "The highest power factor is sought among the dopings of 10¹⁷ to 10²¹ per cm³ that give the coefficient the carriers' own sign, and leave the Fermi level within 0.5 eV of the gap. At 300, 600 and 900 K it is still rising at one of those limits."]}, "run_times": {"this_property": ["r²SCAN+SOC single point with band energies, 4 runs (28 atoms, 3×3×3 k-mesh): from 20 s (bands at 6 k-points) to 95 s (bands at 59 k-points) on 16 vCPUs (Intel Xeon), summing to 3.5 min.", "Gaussian-process model of a hybrid's correction to the bands, 3 runs: 1 to 2 s each on 4 vCPUs (AMD EPYC), summing to 5 s.", "HSE06+SOC single point with band energies, 2 runs (28 atoms, 8 k-points, light settings): 1.9 min (bands at 12 k-points) and 3.6 min (bands at 18 k-points) on 32 vCPUs (Intel Xeon).", "r²SCAN+SOC single point with band energies, 3 runs (28 atoms, 3×3×3 k-mesh): from 59 s to 4.6 min (both of those: bands at 81 k-points) on 16 vCPUs (Intel Xeon), summing to 6.9 min.", "BoltzTraP2, band interpolation and Boltzmann transport, 3 runs (28 atoms, 14 bands): from 14 s (340 irreducible k-points) to 15 s (234 irreducible k-points) on 4 vCPUs (AMD EPYC), summing to 44 s.", "BoltzTraP2, band interpolation and search for valleys (28 atoms, 14 bands, 102 irreducible k-points): 3 s on 4 vCPUs (AMD EPYC).", "Together these used 5.8 vCPU-hours."]}}